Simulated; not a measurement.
{"formula": "C12H11N5O", "space_group": "P2_1", "property": "electric field gradients and quadrupole couplings", "method": {"name": "r²SCAN+rVV10", "program": "dft", "known_error": "In our tests on 74 crystals, 83 quadrupole couplings of various elements lay typically 10% from the measured ones, and within 25% four times in five, though small ones can be far off."}, "notes": ["The gradients are for atoms at rest. Vzz is the tensor's principal value of largest size. A coupling is the size of eQVzz/h, for the isotope's tabulated quadrupole moment Q (Stone, IAEA, INDC(NDS)-0833, 2021). A site's number counts its element's sites in the structure's order.", "Our tests had no ²H, and no ¹⁴N in a molecule. Where water or a CH₃, NH₃ or NH₄ group turns, a measured coupling is an average, and can be far smaller.", "The remaining notes are on the crystal's structure and ground state.", "In a crystal of molecules, the gap in r²SCAN+rVV10 was typically 35 to 45% narrower than by G₀W₀ in our tests."], "caution": "Some of these results are doubtful; see the notes after them.", "structure": {"cell": {"a": 8.333, "b": 6.602, "c": 10.026, "beta": 91.38}, "sites": [["C", "2a", 0.0141, 0, 0.3076], ["C", "2a", 0.0614, 0.8046, 0.3444], ["C", "2a", 0.1054, 0.1653, 0.3512], ["C", "2a", 0.132, 0.5297, 0.7786], ["C", "2a", 0.1733, 0.0317, 0.0102], ["C", "2a", 0.1987, 0.7745, 0.4228], ["C", "2a", 0.243, 0.1354, 0.4298], ["C", "2a", 0.2899, 0.94, 0.4654], ["C", "2a", 0.317, 0.0163, 0.0874], ["C", "2a", 0.3731, 0.8256, 0.1249], ["C", "2a", 0.4748, 0.3149, 0.7993], ["C", "2a", 0.4767, 0.6845, 0.8098], ["H", "2a", -0.0087, 0.6761, 0.3089], ["H", "2a", 0.0694, 0.3171, 0.3215], ["H", "2a", 0.1423, 0.414, 0.8564], ["H", "2a", 0.1349, 0.6803, 0.8237], ["H", "2a", 0.182, 0.6446, 0.0694], ["H", "2a", 0.2352, 0.6226, 0.4508], ["H", "2a", 0.3139, 0.2644, 0.4632], ["H", "2a", 0.3096, 0.1704, 0.7079], ["H", "2a", 0.3503, 0.5175, 0.1271], ["H", "2a", 0.3975, 0.9172, 0.5267], ["H", "2a", 0.4135, 0.821, 0.7787], ["O", "2a", 0.2724, 0.5098, 0.6935], ["N", "2a", 0.0557, 0.0405, 0.9461], ["N", "2a", 0.2996, 0.6503, 0.0972], ["N", "2a", 0.3911, 0.1963, 0.1211], ["N", "2a", 0.4105, 0.5044, 0.7725], ["N", "2a", 0.4133, 0.1457, 0.7613]], "relaxed_in": "r²SCAN+rVV10", "starting_structure": "a measured one from the Crystallography Open Database"}, "values": {"sites": {"C1": {"Vzz_1e21_V_per_m2": 2.31, "asymmetry": 0.58}, "C2": {"Vzz_1e21_V_per_m2": 2.98, "asymmetry": 0.18}, "C3": {"Vzz_1e21_V_per_m2": 2.96, "asymmetry": 0.2}, "C4": {"Vzz_1e21_V_per_m2": 4.85, "asymmetry": 0.15}, "C5": {"Vzz_1e21_V_per_m2": -3.88, "asymmetry": 0.07}, "C6": {"Vzz_1e21_V_per_m2": 3.04, "asymmetry": 0.08}, "C7": {"Vzz_1e21_V_per_m2": 2.85, "asymmetry": 0.16}, "C8": {"Vzz_1e21_V_per_m2": 3.06, "asymmetry": 0.15}, "C9": {"Vzz_1e21_V_per_m2": 1.46, "asymmetry": 0.76}, "C10": {"Vzz_1e21_V_per_m2": 2.31, "asymmetry": 0.78}, "C11": {"Vzz_1e21_V_per_m2": -2.74, "asymmetry": 0.25}, "C12": {"Vzz_1e21_V_per_m2": -3.08, "asymmetry": 0.11}, "H1": {"Vzz_1e21_V_per_m2": 2.86, "asymmetry": 0.08, "isotope": "2H", "quadrupole_coupling_size_MHz": 0.198, "highest_NQR_line_MHz": 0.152}, "H2": {"Vzz_1e21_V_per_m2": 2.87, "asymmetry": 0.07, "isotope": "2H", "quadrupole_coupling_size_MHz": 0.199, "highest_NQR_line_MHz": 0.153}, "H3": {"Vzz_1e21_V_per_m2": 2.62, "asymmetry": 0.07, "isotope": "2H", "quadrupole_coupling_size_MHz": 0.181, "highest_NQR_line_MHz": 0.139}, "H4": {"Vzz_1e21_V_per_m2": 2.64, "asymmetry": 0.06, "isotope": "2H", "quadrupole_coupling_size_MHz": 0.182, "highest_NQR_line_MHz": 0.14}, "H5": {"Vzz_1e21_V_per_m2": 3.4, "asymmetry": 0.17, "isotope": "2H", "quadrupole_coupling_size_MHz": 0.235, "highest_NQR_line_MHz": 0.186}, "H6": {"Vzz_1e21_V_per_m2": 2.91, "asymmetry": 0.07, "isotope": "2H", "quadrupole_coupling_size_MHz": 0.201, "highest_NQR_line_MHz": 0.154}, "H7": {"Vzz_1e21_V_per_m2": 2.9, "asymmetry": 0.07, "isotope": "2H", "quadrupole_coupling_size_MHz": 0.2, "highest_NQR_line_MHz": 0.153}, "H8": {"Vzz_1e21_V_per_m2": 3.61, "asymmetry": 0.04, "isotope": "2H", "quadrupole_coupling_size_MHz": 0.249, "highest_NQR_line_MHz": 0.189}, "H9": {"Vzz_1e21_V_per_m2": 3.35, "asymmetry": 0.16, "isotope": "2H", "quadrupole_coupling_size_MHz": 0.232, "highest_NQR_line_MHz": 0.183}, "H10": {"Vzz_1e21_V_per_m2": 2.87, "asymmetry": 0.05, "isotope": "2H", "quadrupole_coupling_size_MHz": 0.199, "highest_NQR_line_MHz": 0.152}, "H11": {"Vzz_1e21_V_per_m2": 2.6, "asymmetry": 0.08, "isotope": "2H", "quadrupole_coupling_size_MHz": 0.18, "highest_NQR_line_MHz": 0.138}, "O": {"Vzz_1e21_V_per_m2": -24.8, "asymmetry": 0.96, "isotope": "17O", "quadrupole_coupling_size_MHz": 15.3, "highest_NQR_line_MHz": 4.09}, "N1": {"Vzz_1e21_V_per_m2": -7.3, "asymmetry": 0.43, "Vzz_axis": "towards a neighbouring C", "isotope": "14N", "quadrupole_coupling_size_MHz": 3.61, "highest_NQR_line_MHz": 3.09}, "N2": {"Vzz_1e21_V_per_m2": -7.28, "asymmetry": 0.38, "Vzz_axis": "at 85° to the line to its nearest atom, an H", "isotope": "14N", "quadrupole_coupling_size_MHz": 3.6, "highest_NQR_line_MHz": 3.04}, "N3": {"Vzz_1e21_V_per_m2": -7.56, "asymmetry": 0.27, "Vzz_axis": "at 54° to its shortest bond (to C)", "isotope": "14N", "quadrupole_coupling_size_MHz": 3.74, "highest_NQR_line_MHz": 3.05}, "N4": {"Vzz_1e21_V_per_m2": -10.2, "asymmetry": 0.89, "Vzz_axis": "at 89° to its shortest bond (to C)", "isotope": "14N", "quadrupole_coupling_size_MHz": 5.03, "highest_NQR_line_MHz": 4.89}, "N5": {"Vzz_1e21_V_per_m2": -5.5, "asymmetry": 0.54, "Vzz_axis": "at 53° to the line to its nearest atom, an H", "isotope": "14N", "quadrupole_coupling_size_MHz": 2.72, "highest_NQR_line_MHz": 2.4}}}, "ground_state": {"method": "r²SCAN+rVV10", "program": "dft", "energy_above_hull_meV_per_atom": 294, "magnetic_order": "none"}, "notes_on_the_results": {"notes": ["By Löwdin's projections, N1's p orbital along the axis of Vzz holds 1.48 electrons, and the two across it 1.14 each on average; N3's p orbital along the axis of Vzz holds 1.58 electrons, and the two across it 1.18 each on average; N4's p orbital along the axis of Vzz holds 1.54 electrons, and the two across it 1.09 each on average. These counts move charge from anions to cations, so they compare only between sites with like neighbours, and to about 0.03 electron. In our tests such counts followed large changes of a gradient, but not always those of about 10%.", "Where the asymmetry is near 1, Vzz's sign and axis say little.", "The remaining notes are on the crystal's structure and ground state.", "Its volume ends 6% smaller than in the measured structure from which it began. The calculation leaves out thermal and zero-point expansion."]}, "run_times": {"this_property": ["r²SCAN+rVV10 single point with electric field gradients (58 atoms, 72 k-points): 17 s on 16 vCPUs (AMD EPYC).", "r²SCAN+rVV10 single point (58 atoms, 72 k-points): 52 s on 16 vCPUs (Intel Xeon).", "Together these used 18 vCPU-minutes."]}}